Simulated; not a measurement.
{"material": "amorphous La₆₃Al₁₉Hf₉Y₉ oxynitride with 32% N", "family": "amorphous high-κ oxides", "design": {"base": "La", "second": "Al", "second_percent": 19, "third": "Y", "third_percent": 9, "fourth": "Hf", "fourth_percent": 9, "nitrogen": 32}, "nominal_atomic_percent": {"Al": 8.15, "Hf": 3.86, "La": 27.02, "N": 18.28, "O": 38.84, "Y": 3.86}, "method": "One cell of this glass, which learned potentials quenched from the melt and DFT then relaxed. One cell's values scatter about the glass's. Springs kept the hot anions from pairing. So fast a quench leaves more disorder than a real glass has, and the composition may really crystallise or unmix. VASP then calculated the cells in r²SCAN+rVV10 at one k-point, without spin. A learned potential proposes how the ions follow a strain or a field, and directions in which it slides are pinned. That can leave one cell's modulus a fifth too high. The moduli are Voigt's averages, an upper bound. Neighbours are counted within 1.32 times the cation's usual distance to its three nearest anions, and their means are over the cations. The mean bond length averages each kind of bond's median. The formation energy is from the elements' crystals and molecules, with no correction. The electrons' responses are plain r²SCAN's. The spectrum is of independent electrons on a finer mesh, with the empty bands raised by HSE06's shift. Tauc's line is fitted where α is 30,000 to 200,000 per cm, and no gap is given where it ends well below the cells' lowest transitions. The index is at 633 nm, from ε∞ in a finite field, with that spectrum's dispersion.", "check_against_measurements": {"summary": "Against measurements on dense films and bulk glasses of oxides and oxynitrides, this method's mean error, and its root-mean-square error in a change, were: density 1% low and 5% (45 cases); Young's modulus 18% low and 21% (29 cases); index 1% high and 3% (34 cases); dielectric constant κ 3% low and 37% (76 cases); Tauc gap 13% low and 23% (31 cases, and 1 with no value). Over amorphous materials of all sorts, they were 1% high and 2% for 50 bond lengths, and 1% high and 13% for 53 coordination numbers. No formation energy or thermal conductivity was compared.", "properties": {"density": {"bar": "met", "least_change_taken_as_resolved": "12%"}, "Young's modulus": {"bar": "missed, with an error in a change of 21% (23% among films), against a bar of 11% and 64% for predicting no change", "least_change_taken_as_resolved": "26%"}, "refractive index": {"bar": "missed, with an error in a change of 4.1% among films, against a bar of 3.5% and 19% for predicting no change", "least_change_taken_as_resolved": "7%"}, "dielectric constant κ": {"bar": "missed, with an error in a change of 37% (45% among films), against a bar of 15% and 90% for predicting no change", "least_change_taken_as_resolved": "57%"}, "Tauc gap": {"bar": "missed, with an error in a change of 23%, against a bar of 9% and 39% for predicting no change", "least_change_taken_as_resolved": "26%"}, "mean bond length": {"bar": "missed, with an error in a change of 2.7% among films, against a bar of 2% and 22% for predicting no change", "least_change_taken_as_resolved": "4%"}, "mean coordination number": {"bar": "missed, with an error in a change of 13% (15% among films), against a bar of 10% and 69% for predicting no change", "least_change_taken_as_resolved": "17%"}}}, "known_limit": "In the comparison with measurements, five of nine films with much La or Zr had a calculated κ of 1.6 to 1.8 times the measured one, though two of LaLuO₃ had a third too little. So a rise in κ that comes from adding either may not be real.", "atoms_in_the_cell": {"Al": 8, "Hf": 3, "La": 28, "N": 18, "O": 39, "Y": 4}, "density_g_per_cm3": 5.965, "youngs_modulus_gpa": 89.296, "mean_coordination": 5.791, "mean_bond_length_angstrom": 2.374, "formation_energy_ev_per_atom": -2.892, "static_dielectric_constant": 24.68, "refractive_index": 2.237, "tauc_gap_ev": 3.224, "bulk_modulus_gpa": 79.897, "shear_modulus_gpa": 33.986, "electronic_dielectric_constant": 4.732, "hse06_gap_between_levels_at_gamma_ev": 3.286, "failures": [], "structure_from_the_learned_potential": {"cubic_cell_side_angstrom": 11.772, "positions_angstrom": {"Al": [[9.124, 2.116, 5.572], [1.947, 0.057, 5.682], [4.369, 3.788, 6.314], [8.809, 6.105, 9.828], [8.677, 0.565, 11.216], [4.782, 9.922, 10.573], [9.468, 6.958, 0.881], [3.061, 7.182, 10.508]], "Hf": [[11.486, 0.578, 4.036], [8.253, 10.761, 4.77], [3.483, 8.539, 1.555]], "La": [[9.995, 2.4, 9.075], [7.988, 4.692, 6.941], [4.577, 6.177, 4.247], [1.143, 8.853, 5.068], [6.94, 8.4, 7.318], [11.627, 4.682, 5.648], [8.936, 9.378, 10.347], [10.881, 9.925, 1.631], [3.659, 10.01, 7.653], [11.363, 7.699, 8.253], [6.771, 10.119, 1.278], [2.697, 1.849, 8.775], [6.635, 0.242, 8.867], [8.982, 1.029, 2.233], [0.379, 5.156, 10.157], [2.976, 6.361, 7.466], [6.291, 6.475, 1.05], [0.405, 2.073, 0.309], [5.929, 1.285, 5.706], [2.441, 11.726, 2.204], [8.009, 3.631, 11.591], [1.059, 6.153, 2.399], [5.187, 9.604, 4.512], [5.533, 3.141, 2.512], [10.401, 10.873, 7.487], [5.447, 4.059, 9.353], [9.643, 7.684, 4.494], [1.547, 9.983, 10.585]], "N": [[1.704, 1.217, 4.329], [9.975, 10.604, 3.714], [4.378, 10.294, 0.648], [3.631, 6.878, 0.47], [9.333, 5.521, 5.233], [9.764, 1.986, 11.693], [2.826, 4.687, 5.776], [3.872, 2.807, 10.494], [4.711, 2.417, 7.497], [0.083, 0.313, 2.064], [6.413, 5.323, 3.167], [11.228, 9.793, 9.377], [10.123, 2.089, 4.078], [3.711, 8.693, 9.699], [9.006, 10.879, 0.495], [4.413, 11.514, 9.601], [7.553, 8.903, 5.149], [6.784, 11.485, 3.579]], "O": [[7.602, 2.993, 5.261], [1.276, 7.409, 10.278], [0.471, 2.761, 9.742], [8.857, 5.389, 1.349], [3.327, 5.564, 9.746], [10.685, 8.79, 6.365], [5.351, 8.3, 2.513], [1.987, 0.406, 11.497], [1.584, 9.447, 1.203], [9.904, 7.058, 10.892], [3.031, 10.564, 5.027], [0.652, 5.613, 7.821], [5.485, 5.126, 6.885], [5.657, 4.239, 0.417], [7.545, 2.905, 9.033], [2.198, 0.048, 7.405], [8.298, 9.938, 8.106], [10.721, 7.471, 2.008], [0.637, 4.279, 3.505], [1.743, 8.347, 7.148], [0.17, 6.839, 4.569], [8.682, 6.886, 8.262], [6.568, 9.761, 10.493], [4.673, 8.054, 6.208], [9.785, 4.64, 9.719], [4.693, 2.983, 4.703], [7.246, 5.74, 10.488], [6.877, 0.942, 11.404], [3.474, 4.794, 2.588], [8.998, 0.249, 9.51], [7.742, 2.868, 2.055], [8.523, 0.525, 6.194], [3.474, 2.005, 1.759], [9.911, 3.066, 6.843], [5.742, 10.863, 6.769], [8.119, 8.108, 0.943], [0.279, 11.14, 5.667], [1.159, 4.46, 0.447], [2.752, 7.845, 3.377]], "Y": [[4.399, 0.958, 11.528], [3.398, 4.447, 0.272], [8.465, 4.465, 3.408], [2.509, 3.26, 3.895]]}}, "structure_relaxed_by_dft": {"cubic_cell_side_angstrom": 11.78, "positions_angstrom": {"Al": [[9.117, 2.151, 5.59], [1.956, 0.062, 5.66], [4.333, 3.771, 6.325], [8.821, 6.096, 9.833], [8.661, 0.559, 11.241], [4.789, 9.931, 10.561], [9.486, 6.97, 0.859], [3.067, 7.18, 10.512]], "Hf": [[11.469, 0.584, 4.045], [8.262, 10.785, 4.847], [3.501, 8.549, 1.557]], "La": [[9.964, 2.358, 9.071], [8.018, 4.761, 6.921], [4.577, 6.153, 4.261], [1.188, 8.853, 5.071], [6.957, 8.406, 7.316], [11.649, 4.7, 5.651], [8.937, 9.406, 10.319], [10.872, 9.93, 1.622], [3.666, 10.018, 7.65], [11.408, 7.729, 8.284], [6.786, 10.135, 1.271], [2.701, 1.775, 8.842], [6.63, 0.287, 8.868], [8.944, 1.026, 2.267], [0.383, 5.116, 10.133], [2.972, 6.35, 7.473], [6.312, 6.477, 1.032], [0.369, 2.076, 0.308], [5.924, 1.296, 5.712], [2.411, 11.727, 2.204], [8.008, 3.634, 11.611], [1.074, 6.159, 2.396], [5.204, 9.584, 4.5], [5.533, 3.162, 2.518], [10.464, 10.89, 7.477], [5.453, 4.041, 9.324], [9.675, 7.715, 4.493], [1.583, 9.993, 10.6]], "N": [[1.683, 1.229, 4.321], [9.959, 10.629, 3.741], [4.38, 10.291, 0.627], [3.595, 6.885, 0.48], [9.324, 5.569, 5.238], [9.748, 1.989, 11.67], [2.783, 4.661, 5.793], [3.911, 2.797, 10.508], [4.71, 2.405, 7.507], [0.044, 0.319, 2.068], [6.411, 5.342, 3.163], [11.288, 9.858, 9.4], [10.106, 2.089, 4.088], [3.729, 8.684, 9.7], [9.009, 10.872, 0.49], [4.371, 11.524, 9.609], [7.56, 8.903, 5.144], [6.824, 11.504, 3.623]], "O": [[7.598, 3.029, 5.273], [1.288, 7.383, 10.261], [0.451, 2.727, 9.734], [8.852, 5.415, 1.35], [3.323, 5.558, 9.762], [10.732, 8.8, 6.37], [5.377, 8.315, 2.458], [1.987, 0.427, 11.529], [1.599, 9.46, 1.263], [9.911, 7.062, 10.879], [3.068, 10.598, 5.008], [0.639, 5.621, 7.804], [5.434, 5.127, 6.882], [5.649, 4.258, 0.424], [7.514, 2.793, 9.121], [2.175, 0.039, 7.387], [8.396, 9.92, 8.039], [10.746, 7.48, 1.976], [0.63, 4.286, 3.496], [1.769, 8.366, 7.17], [0.197, 6.847, 4.558], [8.68, 6.871, 8.269], [6.571, 9.795, 10.447], [4.672, 8.073, 6.213], [9.773, 4.613, 9.727], [4.673, 3.0, 4.712], [7.255, 5.734, 10.49], [6.867, 0.913, 11.508], [3.458, 4.793, 2.584], [8.941, 0.208, 9.541], [7.749, 2.889, 2.077], [8.528, 0.579, 6.25], [3.51, 1.973, 1.772], [9.911, 3.112, 6.852], [5.773, 10.868, 6.782], [8.14, 8.124, 0.917], [0.313, 11.114, 5.617], [1.155, 4.455, 0.431], [2.813, 7.856, 3.402]], "Y": [[4.417, 0.948, 11.573], [3.396, 4.446, 0.259], [8.469, 4.494, 3.413], [2.494, 3.258, 3.89]]}}, "run_times": ["melt and quench on the learned potential PET-MAD-S 1.6, 6 runs (98 to 100 atoms): 4,532 to 5,282 s each on 4 vCPUs (Intel Xeon).", "r²SCAN+rVV10 relaxation in VASP, 6 runs (98 to 100 atoms): 816 to 1,922 s each on 16 vCPUs (AMD EPYC).", "r²SCAN response to a field in VASP, 4 runs (98 to 100 atoms): 2,264 to 3,148 s each on 16 vCPUs (AMD EPYC, Intel Xeon).", "r²SCAN+rVV10 force constants in VASP, 4 runs (98 to 100 atoms): 955 to 1,186 s each on 16 vCPUs (AMD EPYC, Intel Xeon).", "r²SCAN+rVV10 elastic constants in VASP, 6 runs (98 to 100 atoms): 1,388 to 4,573 s each on 16 vCPUs (AMD EPYC, Intel Xeon).", "HSE06 levels in VASP, 4 runs (98 to 100 atoms): 335 to 516 s each on 16 vCPUs (AMD EPYC, Intel Xeon).", "r²SCAN optical spectrum in VASP, 4 runs (98 to 100 atoms): 1,047 to 1,816 s each on 16 vCPUs (AMD EPYC, Intel Xeon)."]}